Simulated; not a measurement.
{"formula": "Y3AlC", "space_group": "Pm-3m", "property": "optical response and colour of a metal", "method": {"name": "r²SCAN", "program": "dft", "known_error": "In our tests on 21 metals, its reflectance near 633 nm missed the measured one by 4 percentage points in the median, but by 19 to 28 in copper, TiN and AuAl₂, and in an earlier test by 38 in VN."}, "notes": ["The spectrum is that of independent particles, without local fields or spin–orbit coupling. The free electrons' damping isn't calculated, but taken as 0.1 eV. The transitions between bands are smeared by 0.1 eV, and their lifetimes, which would smooth peaks and dips, are left out.", "A reflectance is a flat surface's at normal incidence, and the colour is that of its mirror reflection in daylight. They and ε are means over polarisations. The film is free-standing and has that mean ε, and the sunlight is AM1.5G. The sphere is far smaller than the wavelength, and a value for a range is a mean over photon energy."], "caution": "Some of these results are doubtful; see the notes after them.", "structure": {"cell": {"a": 4.887}, "sites": [["Y", "3c", 0, 0.5, 0.5], ["Al", "1a", 0, 0, 0], ["C", "1b", 0.5, 0.5, 0.5]], "relaxed_in": "r²SCAN", "starting_structure": "a calculated one from the Materials Project"}, "values": {"unscreened_plasma_energy_of_free_electrons_eV": null, "lowest_plasmon_eV": null, "interband_onset_eV": null, "reflectance_percent": {"450 nm": 57, "550 nm": 46, "633 nm": 43, "650 nm": 43}, "permittivity_at_633_nm": {"ε1": 12, "ε2": 15}, "interband_ε2": {"0.5 eV": 26, "0.75 eV": 19, "1 eV": 16, "1.25 eV": 15, "1.5 eV": 13, "2 eV": 15, "3 eV": 13, "5 eV": 5.5}, "colour_CIELAB": {"L*": 74, "a*": 1, "b*": -9, "C*": 9}, "sunlight_absorbed_by_an_opaque_piece_percent": 54, "daylight_through_a_10_nm_film_percent": 24, "absorption_of_a_small_sphere_in_water_um2_per_um3": {"400 to 700 nm": 12, "700 to 1350 nm": 4.9}, "mean_interband_ε2_from_800_to_2500_nm": 17}, "ground_state": {"method": "r²SCAN", "program": "dft", "energy_above_hull_meV_per_atom": 0, "magnetic_order": "none"}, "notes_on_the_results": {"notes": ["In this method it is a semimetal, whose few free carriers depend on how the Fermi level is smeared. Their plasma energy comes out about 0.8 eV, which is too rough to count as a value, and the plasmon gets none either.", "Up to 8 eV, the mean ε₂ of the transitions between bands has local peaks of 25 at 2.6 eV, 9.6 at 4.3 eV and 5.3 at 6.5 eV. It is already over 1 at 0.3 eV, the lowest energy that is looked at, so no onset is given.", "Between 0.5 and 5 eV, a small sphere of it in water absorbs with its most prominent peak at 3.92 eV, where its cross-section for each volume is 59 μm² per μm³ and ε is −2.0 + 6.8i. By 5 eV that cross-section has risen further, to 90. The sphere's plasmon needs ε₁ near −3.5 and a small ε₂.", "The remaining notes are on the crystal's structure and ground state.", "The ground state's bands, in r²SCAN, touch or overlap only slightly, and that functional can close a real gap."]}, "run_times": {"this_property": ["r²SCAN single point with independent-particle optics (5 atoms, 500 k-points, 49 empty bands): 83 s on 4 vCPUs (AMD EPYC)."]}}